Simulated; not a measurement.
{"material": "amorphous Al₇₄Hf₁₃Mg₁₃ oxide", "family": "amorphous high-κ oxides", "design": {"base": "Al", "second": "Hf", "second_percent": 13, "third": "Mg", "third_percent": 13, "fourth": null, "fourth_percent": 0, "nitrogen": 0}, "nominal_atomic_percent": {"Al": 29.6, "Hf": 5.2, "Mg": 5.2, "O": 60.0}, "method": "The learned potential PET-MAD-S 1.6 cooled 6 melts of about 101 atoms (starting temperature 3100 to 3500 K) at 68 to 76 K/ps, with its pressure corrected to DFT's, to 45% of their starting temperature, and then to 300 K in a few ps. r²SCAN+rVV10 then relaxed each glass's atoms and volume at 0 K. Springs kept the hot anions from pairing. So fast a quench leaves more disorder than a real glass has, and the composition may really crystallise or unmix. VASP then calculated the cells in r²SCAN+rVV10 at one k-point, without spin. A cell counts as relaxed if no force is over 0.15 eV/Å. A learned potential proposes how the ions follow a strain or a field, and directions in which it slides are pinned. That can leave one cell's modulus a fifth too high. The moduli are Voigt's averages, an upper bound. Neighbours are counted within 1.32 times the cation's usual distance to its three nearest anions, and their means are over the cations. The mean bond length averages each kind of bond's median. The formation energy is from the elements' crystals and molecules, whose runs had their own cutoff and k-meshes, with no correction. The electrons' responses are plain r²SCAN's. The spectrum is of independent electrons on a finer mesh, with the empty bands raised by HSE06's shift. Tauc's line is fitted where α is 30,000 to 200,000 per cm, and no gap is given where it ends well below the cells' lowest transitions. The index is at 633 nm, from ε∞ in a finite field, with that spectrum's dispersion.", "check_against_measurements": {"summary": "Against measurements on dense films and bulk glasses of oxides and oxynitrides, this method's mean error, and its root-mean-square error in a change, were: density 1% low and 5% (45 cases); Young's modulus 18% low and 21% (29 cases); index 1% high and 3% (34 cases); dielectric constant κ 3% low and 37% (76 cases); Tauc gap 13% low and 23% (31 cases, and 1 with no value). Over amorphous materials of all sorts, they were 1% high and 2% for 50 bond lengths, and 1% high and 13% for 53 coordination numbers. No formation energy or thermal conductivity was compared.", "properties": {"density": {"bar": "met", "least_change_taken_as_resolved": "12%"}, "Young's modulus": {"bar": "missed, with an error in a change of 21% (23% among films), against a bar of 11% and 64% for predicting no change", "least_change_taken_as_resolved": "26%"}, "refractive index": {"bar": "missed, with an error in a change of 4.1% among films, against a bar of 3.5% and 19% for predicting no change", "least_change_taken_as_resolved": "7%"}, "dielectric constant κ": {"bar": "missed, with an error in a change of 37% (45% among films), against a bar of 15% and 90% for predicting no change", "least_change_taken_as_resolved": "57%"}, "Tauc gap": {"bar": "missed, with an error in a change of 23%, against a bar of 9% and 39% for predicting no change", "least_change_taken_as_resolved": "26%"}, "mean bond length": {"bar": "missed, with an error in a change of 2.7% among films, against a bar of 2% and 22% for predicting no change", "least_change_taken_as_resolved": "4%"}, "mean coordination number": {"bar": "missed, with an error in a change of 13% (15% among films), against a bar of 10% and 69% for predicting no change", "least_change_taken_as_resolved": "17%"}}}, "density_g_per_cm3": {"mean": 4.255, "standard_error": 0.041, "cells": 6}, "youngs_modulus_gpa": {"mean": 162.895, "standard_error": 1.766, "cells": 6}, "refractive_index": {"mean": 1.747, "standard_error": 0.005, "cells": 4}, "static_dielectric_constant": {"mean": 10.262, "standard_error": 0.204, "cells": 4}, "tauc_gap_ev": {"mean": 5.912, "standard_error": 0.072, "cells": 4}, "mean_coordination": {"mean": 4.897, "standard_error": 0.041, "cells": 6}, "mean_bond_length_angstrom": {"mean": 1.891, "standard_error": 0.004, "cells": 6}, "formation_energy_ev_per_atom": {"mean": -3.278, "standard_error": 0.006, "cells": 6}, "reuss_lower_bound_on_youngs_modulus_gpa": 154.427, "neighbours": {"Al": {"O": {"number": 4.583, "median_distance_angstrom": 1.809}}, "Hf": {"O": {"number": 6.484, "median_distance_angstrom": 2.112}}, "Mg": {"O": {"number": 5.125, "median_distance_angstrom": 2.034}}, "O": {"Al": {"number": 2.266, "median_distance_angstrom": 1.809}, "Hf": {"number": 0.552, "median_distance_angstrom": 2.112}, "Mg": {"number": 0.451, "median_distance_angstrom": 2.034}}}, "spectrum": {"note": "Near and below the gap it includes the defect states that so fast a quench leaves.", "photon_energy_ev": [4.9, 5.4, 5.9, 6.4, 6.9, 7.4, 7.9, 8.4, 8.9], "epsilon_2": [0.0, 0.009, 0.056, 0.165, 0.443, 0.93, 1.469, 1.795, 2.056]}, "notes_on_the_results": {"remarks": ["HSE06's highest filled and lowest empty levels at Γ, which may be a defect's, lie 5.36, 5.27, 5.78, 5.45 eV apart in the cells. It puts the six levels on each side of the gap 1.18 eV further apart, on average, than r²SCAN does.", "Tauc's line is fitted to the cells' mean r²SCAN spectrum of independent electrons, raised by that much, where α is 30,000 to 200,000 cm⁻¹. α first reaches 10,000 cm⁻¹ at 6.15 eV and 100,000 cm⁻¹ at 7.10 eV.", "The cells' own indices are 1.745, 1.734, 1.754, 1.756, and those cells' mean density is 4.284 g/cm³."]}, "run_times": ["melt and quench on the learned potential PET-MAD-S 1.6 (with VASP's single points, to correct its pressure), 6 runs (100 to 103 atoms): 7,081 to 8,175 s each on 4 vCPUs (AMD EPYC).", "r²SCAN+rVV10 relaxation in VASP, 6 runs (100 to 103 atoms): 232 to 956 s each on 16 vCPUs (AMD EPYC, Intel Xeon).", "r²SCAN response to a field in VASP, 4 runs (100 to 103 atoms): 587 to 1,824 s each on 16 vCPUs (AMD EPYC, Intel Xeon).", "r²SCAN+rVV10 force constants in VASP, 4 runs (100 to 103 atoms): 550 to 1,174 s each on 16 vCPUs (AMD EPYC, Intel Xeon).", "r²SCAN+rVV10 elastic constants in VASP, 6 runs (100 to 103 atoms): 556 to 1,802 s each on 16 vCPUs (AMD EPYC, Intel Xeon).", "HSE06 levels in VASP, 4 runs (100 to 103 atoms): 139 to 210 s each on 16 vCPUs (AMD EPYC, Intel Xeon).", "r²SCAN optical spectrum in VASP, 4 runs (100 to 103 atoms): 403 to 924 s each on 16 vCPUs (AMD EPYC, Intel Xeon)."]}